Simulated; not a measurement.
{"title": "On HfF₄(100), one Hf atom takes 2 OiPr in exchange for the surface's halide", "sort": "ligand exchange", "process": "A model of a step in thermal atomic layer etching. Materials and reagents are varied systematically, so this pair needn't be a known or workable etch.", "surface": "HfF₄(100). The reacting atom is one of the top Hf atoms, chosen for its low coordination. It starts with 6 F as neighbours, of which 1 F is terminal.", "notation": "Each energy is that of its equation's right side less the left, so it's negative where energy is released. What isn't in square brackets is a gas. OiPr is isopropoxide.", "series": [{"series": "On fluorides and fluorinated surfaces, a metal atom takes 2 OiPr in exchange for the surface's halide", "what_changes": "the surface", "here": "HfF₄(100)"}, {"series": "On HfF₄(100), one Hf atom takes 2 of an anionic ligand in exchange for the surface's halide", "what_changes": "the ligand", "here": "OiPr"}, {"series": "On HfF₄(100), one Hf atom takes one OiPr after another", "what_changes": "their number", "here": 2}], "method": {"slab": "The slab was cut from the crystal, at r²SCAN+rVV10's lattice, as a stoichiometric and nonpolar one whose ending the learned potential PET-MAD chose. Both its sides were relaxed in r²SCAN+rVV10 before its lowest atoms were held. For this record DFT relaxed all but the 54 held atoms of the slab's 160 (Hf₃₂F₁₂₈), in a periodic cell of 12.51 by 12.51 Å at 104° (1.52 nm²) that is 32.5 Å high.", "dft": "Plane-wave PAW DFT in our DFT code, with a cutoff of 570 eV (around which the plane waves fade out), the Γ point alone, Gaussian smearing of 0.02 eV and a dipole correction. Each gas is one molecule in a box, at the same cutoff. Structures were converged on r²SCAN+rVV10's own forces, to 0.03 eV/Å unless a doubt says otherwise, by our optimiser, in which a learned potential only chooses the next point. Each energy is then a single point with a search for lower electronic states, magnetic ones included. The values in HSE06-D3(BJ), rev-vdW-DF2, RPBE and ωB97M-V are such single points on r²SCAN+rVV10's structures, and not those methods' own minima or saddles. RPBE has no dispersion term, so can put a state that dispersion binds, as it does a large adsorbed molecule, far too high.", "search": "Each changed surface was searched with the potential PET-MAD-S 1.6, learned from r²SCAN without spin, with D3(BJ) added, in 144 to 480 relaxations from random starts, short hot dynamics, ligands placed anew and hops of anions. Only forms in which every ligand is whole and bonded to the reacting atom, and no other metal atom has moved by over 1.6 Å, were counted. Those counts include a deeper search, from new starts and with more moves of anions, for the surface with 2 OiPr on its Hf atom and 2 F fewer and the surface without its Hf atom and 4 F. The vacancy was also searched without the limit on moves, which gained 0.1 eV at most. Molecules' shapes and spins were searched with the learned potential OrbMol-v2. DFT relaxed the lowest one or few of each, and its own lowest is given. A lower form may exist.", "crystal": "The bulk crystal is HfF₄ in the space group C2/c, relaxed in r²SCAN+rVV10, with a 3×3×4 mesh of k-points."}, "known_errors": ["This sort missed our check against the temperatures at which chlorosilanes and TiCl₄ begin to etch fluoride powders, which tests only an order. Over 17 cases, the energy of an atom's whole removal from one flat face in r²SCAN+rVV10 put 28 of 38 like pairs (74%) in the measured order, where the mark was 75% and chance gives 50%. Those cases rest on seven slabs, and no other ligand or sort of surface was tested.", "A search with twice the effort and another seed led DFT to a form of one of the changed surfaces over 0.1 eV lower in 11 of 46 repeated cases (by up to 1.33 eV). Those repeats were made without any deeper search. On halides, slabs with 1.5 to 2.1 times the atoms changed 12 cases' energies by 0.076 eV on average (2.1% of their mean size), and by at most 0.22. VASP, on the same structures and where it found the same total moments, changed 26 cases' energies by 0.035 eV on average (1.3% of their mean size), and by at most 0.18. A finer k-mesh changed 24 cases' energies by 0.007 eV on average (0.2% of their mean size), and by at most 0.08.", "With two or more ligands on the atom, one search alone can miss a far lower form. ", "Molecules and crystals passed our check of the changes between like cases, against measured or tabulated enthalpies, which include the vibrations that these energies lack. r²SCAN+rVV10's mean errors, with their shares of the enthalpies' mean size, were 0.17 eV (5%) for 19 sublimations of halides, 0.10 eV (9%) for 13 gaseous dimers and adducts, 0.31 eV (33%) for 9 gas reactions that each exchange two to four F for Cl (half of it from InF₃ alone) and 0.33 eV (35%) for 4 reactions that form gaseous acetylacetonates. In the first two groups its values mostly lie above the enthalpies. On r²SCAN+rVV10's structures the four shares were 4, 8, 50 and 52% in HSE06-D3(BJ); 11, 10, 39 and 46% in rev-vdW-DF2; 43, 42, 41 and 53% in RPBE; 4, 5, 35 and 24% in ωB97M-V.", "Energies are electronic ones, extrapolated to no smearing, with no zero-point, thermal or entropy terms and no spin–orbit coupling. They hold for this slab and coverage, and the slab's size wasn't varied for this case.", "These are differences between minima. No barrier was calculated, nor any decomposition of the ligands, and each gas is the one written molecule, though some would condense or form larger ones."], "values": [{"quantity": "energy to take up the last ligand from its acid", "definition": "[the surface with 1 OiPr on its Hf atom and 1 F fewer] + iPrOH → [the surface with 2 OiPr on its Hf atom and 2 F fewer] + HF", "eV": {"r²SCAN+rVV10": 0.1, "HSE06-D3(BJ)": 0.1, "rev-vdW-DF2": 0.13, "RPBE": 0.91, "ωB97M-V": 0.06}, "agreement": "The 4 methods with dispersion agree on the sign, and span 0.07 eV. RPBE, without dispersion, has the same sign as r²SCAN+rVV10."}, {"quantity": "energy for the atom to leave with its ligands", "definition": "[the surface with 2 OiPr on its Hf atom and 2 F fewer] → [the surface without its Hf atom and 4 F] + HfF₂(OiPr)₂", "eV": {"r²SCAN+rVV10": 4.46, "HSE06-D3(BJ)": 3.99, "rev-vdW-DF2": 3.41, "RPBE": 0.61, "ωB97M-V": 4.5}, "agreement": "The 4 methods with dispersion agree on the sign, and span 1.09 eV, or 24% of r²SCAN+rVV10's value. RPBE, without dispersion, has the same sign as r²SCAN+rVV10."}, {"quantity": "energy for the atom to leave as its plain halide", "definition": "[the starting surface] → [the surface without its Hf atom and 4 F] + HfF₄", "eV": {"r²SCAN+rVV10": 3.65, "HSE06-D3(BJ)": 3.23, "rev-vdW-DF2": 2.69, "RPBE": 0.81, "ωB97M-V": 3.69}, "agreement": "The 4 methods with dispersion agree on the sign, and span 1.00 eV, or 27% of r²SCAN+rVV10's value. RPBE, without dispersion, has the same sign as r²SCAN+rVV10."}, {"quantity": "energy of the whole removal from this site", "definition": "[the starting surface] + 2 iPrOH → [the surface without its Hf atom and 4 F] + HfF₂(OiPr)₂ + 2 HF", "eV": {"r²SCAN+rVV10": 4.4, "HSE06-D3(BJ)": 3.85, "rev-vdW-DF2": 3.39, "RPBE": 1.74, "ωB97M-V": 4.37}, "agreement": "The 4 methods with dispersion agree on the sign, and span 1.01 eV, or 23% of r²SCAN+rVV10's value. RPBE, without dispersion, has the same sign as r²SCAN+rVV10."}, {"quantity": "energy of the whole removal from the bulk crystal", "definition": "[one Hf atom's share of the bulk crystal] + 2 iPrOH → HfF₂(OiPr)₂ + 2 HF", "eV": {"r²SCAN+rVV10": 3.48, "HSE06-D3(BJ)": 3.01, "rev-vdW-DF2": 2.67, "RPBE": 1.42, "ωB97M-V": 3.45}, "agreement": "The 4 methods with dispersion agree on the sign, and span 0.81 eV, or 23% of r²SCAN+rVV10's value. RPBE, without dispersion, has the same sign as r²SCAN+rVV10."}], "notes": ["In the search for the surface with 2 OiPr on its Hf atom and 2 F fewer, the learned potential met a form 0.18 eV below its own lowest, in which a ligand was no longer bonded to the reacting atom, and which DFT didn't calculate. That form was passed over, so the state may be metastable."], "states": {"about": "All of these are r²SCAN+rVV10's, unless a key names another method. An atom's number is its place in the cell, and a bonded neighbour is any atom within about 1.3 times the sum of the covalent radii. A slab's gap and edges are those of the whole thin slab at its k-points, surface states and underside included, so they aren't the material's own. Where a molecule has no bound empty level, its LUMO is a state of its box. The dipole is the whole cell's, and is positive where its positive end is on top. Numbers differ from state to state. Positions are those of the reacting atom, its ligands and their bonded neighbours, or of the atoms around a vacancy, with the vacuum along +z.", "each": [{"state": "the starting surface", "formula": "Hf₃₂F₁₂₈", "bonded_neighbours_Å": {"Hf30": "F148 1.87, F128 2.01, F134 2.02, F117 2.02, F139 2.04, F109 2.11"}, "bonds_that_tie_it_to_the_surface_Å": {"Hf30": [2.01, 2.02, 2.02, 2.04, 2.11]}, "bader_charges_e": {"Hf30": 2.91}, "gap_eV": {"r²SCAN+rVV10": 6.05, "HSE06-D3(BJ)": 7.61}, "band_edges_from_the_vacuum_eV": {"r²SCAN+rVV10": {"highest_filled": -10.83, "lowest_empty": -4.78}, "HSE06-D3(BJ)": {"highest_filled": -11.99, "lowest_empty": -4.38}}, "dipole_e_Å": 0.0, "positions_Å": "Hf30 4.20 6.51 17.83; F109 5.38 6.00 16.17; F117 4.10 4.52 18.15; F128 5.95 7.34 18.35; F134 3.69 8.34 17.14; F139 2.76 6.08 16.46; F148 3.32 6.80 19.46"}, {"state": "the surface with 1 OiPr on its Hf atom and 1 F fewer", "formula": "Hf₃₂C₃H₇OF₁₂₇", "other_starts_relaxed_by_dft_lie_higher_by_eV": [0.01, 0.03, 0.16], "bonded_neighbours_Å": {"Hf30": "O160 1.85, F128 2.03, F147 2.04, F117 2.05, F138 2.06, F109 2.13"}, "bonds_that_tie_it_to_the_surface_Å": {"Hf30": [2.03, 2.04, 2.05, 2.06, 2.13]}, "ligands'_bonds_to_metal_atoms_Å": ["OiPr: O160–Hf30 1.85"], "rise_from_its_starting_place_Å": 0.02, "bader_charges_e": {"Hf30": 2.83, "O160": -1.18, "sum over the ligands": -0.49}, "gap_eV": {"r²SCAN+rVV10": 4.05, "HSE06-D3(BJ)": 5.22}, "dipole_e_Å": 0.56}, {"state": "the surface with 2 OiPr on its Hf atom and 2 F fewer", "formula": "Hf₃₂C₆H₁₄O₂F₁₂₆", "other_starts_relaxed_by_dft_lie_higher_by_eV": [0.02, 0.14, 0.15], "bonded_neighbours_Å": {"Hf30": "O159 1.87, O170 2.09, F133 2.04, F117 2.07, F138 2.09, F109 2.15, H174 2.31, C171 2.73"}, "bonds_that_tie_it_to_the_surface_Å": {"Hf30": [2.04, 2.07, 2.09, 2.15]}, "ligands'_bonds_to_metal_atoms_Å": ["OiPr: O159–Hf30 1.87", "OiPr: O170–Hf21 2.21, O170–Hf30 2.09"], "rise_from_its_starting_place_Å": 0.05, "bader_charges_e": {"Hf30": 2.79, "O159": -1.18, "O170": -1.22, "sum over the ligands": -1.11}, "gap_eV": {"r²SCAN+rVV10": 3.99, "HSE06-D3(BJ)": 5.16}, "band_edges_from_the_vacuum_eV": {"r²SCAN+rVV10": {"highest_filled": -7.75, "lowest_empty": -3.76}, "HSE06-D3(BJ)": {"highest_filled": -8.52, "lowest_empty": -3.36}}, "dipole_e_Å": 0.85, "positions_Å": "Hf21 7.54 8.73 17.90; Hf30 4.20 6.52 17.88; F109 5.39 5.99 16.17; F117 4.07 4.47 18.07; F133 3.80 8.37 17.10; F138 2.79 6.10 16.40; O159 3.03 6.74 19.31; C160 2.01 6.54 20.30; C161 1.67 7.86 20.95; C162 2.49 5.50 21.29; H163 1.14 6.15 19.76; H164 2.54 8.27 21.47; H165 1.34 8.59 20.21; H166 0.87 7.72 21.67; H167 2.77 4.57 20.78; H168 1.70 5.27 22.00; H169 3.35 5.88 21.85; O170 6.04 7.24 18.57; C171 6.21 6.33 19.72; C172 7.43 5.46 19.55; C173 6.12 7.10 21.02; H174 5.33 5.65 19.70; H175 7.45 4.69 20.33; H176 8.35 6.05 19.63; H177 7.41 4.94 18.59; H178 6.99 7.74 21.14; H179 6.08 6.40 21.85; H180 5.22 7.71 21.04"}, {"state": "iPrOH", "formula": "C₃H₈O", "bonded_neighbours_Å": {"H1": "O2 0.96"}, "bader_charges_e": {"H1": 0.55, "O2": -1.11}}, {"state": "HF", "formula": "HF", "bonded_neighbours_Å": {"H1": "F2 0.92"}, "bader_charges_e": {"H1": 0.72, "F2": -0.72}}, {"state": "the surface without its Hf atom and 4 F", "formula": "Hf₃₁F₁₂₄", "other_starts_relaxed_by_dft_lie_higher_by_eV": [0.05, 0.13, 0.31], "bonded_neighbours_Å": {"F136": "Hf30 1.91", "F115": "Hf24 1.88", "Hf21": "F126 1.88, F138 1.89, F108 2.01, F109 2.11, F125 2.13, F112 2.14", "Hf24": "F115 1.88, F140 1.89, F141 2.03, F116 2.07, F121 2.11, F130 2.13", "Hf29": "F143 1.86, F129 2.03, F123 2.05, F128 2.06, F127 2.06, F137 2.08", "Hf22": "F52 2.02, F50 2.03, F112 2.04, F53 2.04, F45 2.08, F118 2.08, F111 2.09", "F126": "Hf21 1.88", "Hf25": "F139 1.88, F131 1.91, F122 2.13, F141 2.14, F117 2.15, F114 2.16, F108 2.20"}, "gap_eV": {"r²SCAN+rVV10": 5.8, "HSE06-D3(BJ)": 7.39}, "dipole_e_Å": -0.1, "positions_Å": "Hf21 -1.84 -3.47 17.81; Hf22 -2.16 -6.42 15.01; Hf24 2.93 2.53 17.92; Hf25 -0.41 0.39 17.89; Hf29 2.57 10.26 16.90; F115 2.97 4.06 19.01; F126 -1.27 -4.56 19.22; F136 2.88 6.15 16.21"}, {"state": "HfF₂(OiPr)₂", "formula": "HfC₆H₁₄O₂F₂", "bonded_neighbours_Å": {"Hf1": "O4 1.90, O15 1.90, F3 1.91, F2 1.91"}, "bader_charges_e": {"Hf1": 2.7, "F2": -0.72, "F3": -0.72, "O4": -1.25, "O15": -1.25}, "homo_lumo_gap_eV": {"r²SCAN+rVV10": 6.6, "HSE06-D3(BJ)": 7.17}, "positions_Å": "Hf1 8.74 8.07 7.63; F2 8.26 6.36 6.93; F3 8.16 9.45 6.43; O4 7.89 8.31 9.31; C5 7.52 8.54 10.65; C6 7.80 9.99 11.01; C7 8.25 7.57 11.55; H8 6.44 8.36 10.72; H9 7.28 10.67 10.33; H10 8.87 10.19 10.95; H11 7.47 10.21 12.03; H12 9.33 7.74 11.49; H13 8.04 6.54 11.25; H14 7.94 7.69 12.59; O15 10.63 8.15 7.81; C16 11.98 8.31 8.19; C17 12.09 8.21 9.70; C18 12.50 9.64 7.66; H19 12.54 7.49 7.73; H20 11.70 7.25 10.05; H21 11.52 9.01 10.17; H22 13.13 8.29 10.01; H23 11.95 10.46 8.11; H24 12.37 9.69 6.58; H25 13.56 9.75 7.89"}, {"state": "HfF₄", "formula": "HfF₄", "bonded_neighbours_Å": {"Hf1": "F5 1.89, F2 1.89, F4 1.89, F3 1.89"}, "bader_charges_e": {"Hf1": 2.78, "F5": -0.69}}]}, "run_times": ["r²SCAN+rVV10 relaxation in our DFT code, with the learned potential PET-MAD choosing the steps, 17 runs (155 to 180 atoms): 59 to 443 s each on 16 vCPUs (AMD EPYC, Intel Xeon).", "r²SCAN+rVV10 single point in our DFT code, with a search for lower electronic states, 17 runs (155 to 180 atoms): 144 to 530 s each on 16 vCPUs (AMD EPYC, Intel Xeon).", "search for low forms with the learned potential PET-MAD and D3(BJ), 5 runs (155 to 180 atoms): 2,219 to 6,131 s each on 16 vCPUs (AMD EPYC, Intel Xeon).", "search for low forms with the learned potential PET-MAD and D3(BJ), 3 runs (155 to 160 atoms): 2,916 to 3,122 s each on 32 vCPUs (AMD EPYC).", "rev-vdW-DF2 single point in our DFT code, with a search for lower electronic states, 5 runs (155 to 180 atoms): 68 to 198 s each on 16 vCPUs (AMD EPYC, AMD EPYC 9755, Intel Xeon).", "RPBE single point in our DFT code, with a search for lower electronic states, 5 runs (155 to 180 atoms): 55 to 161 s each on 16 vCPUs (AMD EPYC, AMD EPYC 9755).", "HSE06-D3(BJ) single point in our DFT code, with a search for lower electronic states, 2 runs (155 to 160 atoms): 26 to 29 s each on one H200.", "ωB97M-V single point in our DFT code, with a search for lower electronic states, 2 runs (155 to 160 atoms): 72 to 75 s each on one H200.", "HSE06-D3(BJ) single point in our DFT code, with a search for lower electronic states, 3 runs (155 to 180 atoms): 26 to 35 s each on one H100.", "ωB97M-V single point in our DFT code, with a search for lower electronic states, 3 runs (155 to 180 atoms): 77 to 93 s each on one H100.", "search for a molecule's low forms with the learned potential OrbMol-v2, 4 runs (2 to 25 atoms): 16 to 99 s each on 8 vCPUs (AMD EPYC, Intel Xeon).", "r²SCAN+rVV10 relaxation of a molecule in our DFT code, with the learned potential OrbMol-v2 choosing the steps, 4 runs (2 to 25 atoms): 12 to 58 s each on 16 vCPUs (AMD EPYC).", "r²SCAN+rVV10 single point of a molecule in our DFT code, with a search for lower electronic states, 3 runs (2 to 12 atoms): 32 to 57 s each on 8 vCPUs (AMD EPYC).", "rev-vdW-DF2 single point of a molecule in our DFT code, with a search for lower electronic states, 3 runs (2 to 12 atoms): 18 to 24 s each on 8 vCPUs (AMD EPYC).", "RPBE single point of a molecule in our DFT code, with a search for lower electronic states, 3 runs (2 to 12 atoms): 9 to 14 s each on 8 vCPUs (AMD EPYC).", "HSE06-D3(BJ) single point of a molecule in our DFT code, with a search for lower electronic states, 2 runs (2 to 12 atoms): 19 to 32 s each on 8 vCPUs (AMD EPYC).", "a run of our DFT code that needed more memory (12 atoms): 41 s on 8 vCPUs (AMD EPYC).", "ωB97M-V single point of a molecule in our DFT code, with a search for lower electronic states (12 atoms): 16 s on one H200.", "ωB97M-V single point of a molecule in our DFT code, with a search for lower electronic states (2 atoms): 66 s on 8 vCPUs (AMD EPYC).", "r²SCAN+rVV10 single point of a molecule in our DFT code, with a search for lower electronic states (25 atoms): 76 s on 16 vCPUs (AMD EPYC).", "rev-vdW-DF2 single point of a molecule in our DFT code, with a search for lower electronic states (25 atoms): 208 s on 16 vCPUs (Intel Xeon).", "RPBE single point of a molecule in our DFT code, with a search for lower electronic states (25 atoms): 29 s on 16 vCPUs (AMD EPYC).", "HSE06-D3(BJ) single point of a molecule in our DFT code, with a search for lower electronic states (25 atoms): 15 s on one H100.", "ωB97M-V single point of a molecule in our DFT code, with a search for lower electronic states, 2 runs (5 to 25 atoms): 17 to 25 s each on one H100.", "HSE06-D3(BJ) single point of a molecule in our DFT code, with a search for lower electronic states (5 atoms): 11 s on one H200.", "r²SCAN+rVV10 single point of the bulk crystal in our DFT code, with a search for lower electronic states (30 atoms): 32 s on 16 vCPUs (AMD EPYC).", "rev-vdW-DF2 single point of the bulk crystal in our DFT code, with a search for lower electronic states (30 atoms): 13 s on 16 vCPUs (AMD EPYC).", "RPBE single point of the bulk crystal in our DFT code, with a search for lower electronic states (30 atoms): 12 s on 16 vCPUs (AMD EPYC).", "HSE06-D3(BJ) single point of the bulk crystal in our DFT code, with a search for lower electronic states (30 atoms): 26 s on one H200.", "ωB97M-V single point of the bulk crystal in our DFT code, with a search for lower electronic states (30 atoms): 43 s on one H200."]}